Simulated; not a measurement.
{"title": "Selective deposition: binding and first reactions of BuSH [butanethiol] on Si(100)-(2×1), with one H on each dimer atom", "notation": "A star marks what is bound to the surface.", "series": [{"series": "Selective deposition: BuSH [butanethiol] on each surface", "what_changes": "the surface"}, {"series": "Selective deposition: each inhibitor on Si(100)-(2×1), with one H on each dimer atom", "what_changes": "the inhibitor"}], "method": {"slab": "The slab was cut from the bulk crystal, with 7 atomic layers and an H-capped back. The lowest 2 layers and their H are held. For this record DFT relaxed all but the 32 held atoms of the slab's 80 (Si₅₆H₂₄), in a periodic cell of 10.87 by 10.87 Å at 90° (1.18 nm²) that is 32.5 Å high.", "dft": "Plane-wave PAW DFT, with a cutoff of 510 eV (around which the plane waves fade out), a 2×2 mesh of k-points shifted from Γ by 0.5 and 0.5 of a step, Gaussian smearing of 0.01 eV and a dipole correction. Each gas is one molecule in a box, at the same cutoff. Structures were converged on r²SCAN+rVV10's own forces, to 0.03 eV/Å unless a doubt says otherwise, by our optimiser, in which a learned potential only chooses the next point. Each energy is then a single point with a search for lower electronic states, magnetic ones included. The values in HSE06-D3(BJ), optB88-vdW, rev-vdW-DF2 and ωB97M-V are such single points on r²SCAN+rVV10's structures, and not those methods' own minima or saddles.", "search_for_poses": "Poses of the whole molecule were proposed by the learned potential PET-MAD-S 1.6.0 and another learned potential, from 240 starts and by brief heating. DFT relaxed 7 of the lowest. The bound state is the lowest that stayed whole, of those and of the reactions' own starts, and a lower one may exist.", "search_for_reactions": "The sorts of reaction were chosen by rule, from the molecule's groups and the face's sites. Each was searched with the potential PET-MAD (PET-MAD-S 1.6, learned from r²SCAN without spin), with D3(BJ) added, from many docked starts at a few sites of each kind and from the lowest poses, by climbing from half-made bonds and by driving them. A second search with a learned potential proposed further paths. DFT followed the likeliest paths of the likeliest sorts, going by their tops and by how firmly their products are held. A product is its own path's, and a lower one may lie at another site. A saddle has a negative curvature in DFT, and was followed down on both sides. No barrier was searched for between the gas, the bound state and a path's own start. A lower path, or another reaction altogether, may exist.", "warnings": "The optimiser's points go through the program's interface for dynamics, which can warn of a trajectory's energy whenever the search jumps to an unrelated structure. A real change of electronic state at a given structure shows against its single point, and is then listed as a doubt.", "states": "All of these are r²SCAN+rVV10's, unless a key names another method. An atom's number is its place in the cell, and a bonded neighbour is any atom within about 1.3 times the sum of the covalent radii, which at a saddle can be a mere contact. Energies count from the surface before the step, with any arriving gas far away. An imaginary wavenumber is from DFT's curvature along a direction that the optimiser's model gave, so its size is a lower limit. Bader's charges are left out where their basins were doubtful, and on a slab with covalent bonds between like atoms, where their signs can mislead. Löwdin's are on another scale, and are too positive by the electrons that their orbitals miss, as their mean shows. A slab's gap and edges are those of the whole thin slab at its k-points, surface states and underside included, so they aren't the material's own. Those points omit Γ, so they can overstate even the slab's gap, and serve only to compare states. Where a molecule has no bound empty level, its LUMO is a state of its box. The dipole is the whole cell's, and is positive where its positive end is on top. Lists of vibrations hold the other atoms still, and so can give a smaller imaginary one. Positions are those of the molecule and the atoms that hold it, with the vacuum along +z."}, "known_errors": ["This method's transition states missed our check against measurements: r²SCAN+rVV10 put 18 of 19, mostly of small molecules on silicon and metals, lower against the gas than experiments do, and was off by 0.38 eV on average (76% of their mean size, or 3.7 decades in a rate at 250 °C), and rev-vdW-DF2 by 0.30 eV (59%). A second check judged r²SCAN+rVV10's mean errors by pass marks that we fixed beforehand. Its measurements are mostly of small molecules, and its desorptions mostly of weakly bound ones, near 200 K. The 55 free-energy barriers to desorption from metals were 22% off, mostly too high, which passes, but is no better than guessing one value for all (rev-vdW-DF2 was 30% off, mostly too low, and misses). Without Au and Ag r²SCAN+rVV10's error is 32%, which would miss. The 31 on bare oxides and graphite were 18% off, which passes (rev-vdW-DF2 was 29% off, and misses). The 20 prefactors of desorption were 1.5 decades off, mostly too high, which only just passes, but is no better than guessing one value for all. The 16 free-energy barriers to a first reaction on metals were 26% off, mostly too low, which misses (rev-vdW-DF2 was 26% off, mostly too low, and misses). The 14 free-energy barriers to a layer's decomposition on metals were 51% off, mostly too high, which misses, and is no better than guessing one value for all (rev-vdW-DF2 was 50% off, and misses). The worst was four times too high, in a perfect layer that left its fragments no free site, and 3 more layers gave no value. The 10 chances that a precursor reacts at a collision were 4.2 decades off, too high in 8, which misses, and is no better than guessing one value for all (rev-vdW-DF2 was 4.0 decades off, too high in 8, and misses). About half of those references are our estimates from the dose that saturates a face, whereas the calculation is for its best site. The 12 chances that H₂ or CH₄ reacts at a collision with a metal were 1.6 decades off, too high in 12, which passes (rev-vdW-DF2 was 1.0 decades off, too high in 10, and passes). The 43 full layers' densities were 27% off, which misses. On metals the outcome was right for 42 of 43 molecules that react on heating, and 18 of 27 that leave whole, which misses. Another 5 of its slowest cases hadn't ended. No rate was checked for a precursor of Mo, Ru or Hf, on a native oxide, or for any precursor on a layer.", "In r²SCAN+rVV10, 39 bound states moved by 0.02 eV on average (1% of the binding), and by 0.2 eV at most. The tops of 34 fastest reactions moved by 0.11 eV (11% of the barrier): four were lower by 0.1 to 0.5 eV, and three were higher, the worst by 0.8 and 1.2 eV. Once a slower reaction's top fell by 0.5 eV, which made it the fastest. Both searches share their potentials and their rules for sites, so they can miss the same path.", "Outside the rates, energies are electronic ones, extrapolated to no smearing, with no zero-point, thermal or entropy terms and no spin–orbit coupling. They hold for this slab and coverage, and the slab's size wasn't varied for this case.", "The face is one ideal slab, without steps, defects or impurities other than any that its description names, and it carries one such molecule in each cell.", "These are calculated steps on ideal slabs, and no forecast of whether or where a film grows, even where the methods agree. A rule that we built on such steps called 22 of 50 published cases of selective deposition rightly (44%), where always saying “no selectivity” gets 25.", "Our H-terminated Si(100) is taken to keep all its H, but a dimer's loss of H₂ costs only 2.2 eV on average in r²SCAN+rVV10. So a hot face has some bare dimers, whose reactions are left out, and can outweigh those that are given."], "doubts": ["This is the flat monohydride, whereas a wafer that was last cleaned in HF is rougher and richer in H."], "binding": {"value": {"quantity": "adsorption energy, which is negative where it binds. With its sign turned it's the barrier to desorption, if none lies in the way of adsorption", "eV": {"r²SCAN+rVV10": -0.36, "HSE06-D3(BJ)": -0.49, "optB88-vdW": -0.51, "rev-vdW-DF2": -0.38, "ωB97M-V": -0.47}, "agreement": "The slab's 5 methods with dispersion agree on the sign, and span 0.15 eV, or 42% of r²SCAN+rVV10's value."}, "relaxed_poses_above_the_lowest_in_r²SCAN+rVV10_eV": "0.00, 0.01, 0.02, 0.02, 0.04, 0.04, 0.06. These are the relaxations' own energies, before any search for a lower magnetic state.", "held_by": "no bond or hydrogen bond, going by distances", "shortest_distances_Å": {"its H to the face's H": 2.21}, "states": {"the surface alone": {"bonded_neighbours_Å": {"H73": "Si49 1.49", "H75": "Si51 1.49"}, "loewdin_charges_e": {"H73": -0.04, "H75": -0.04, "mean of all atoms": 0.04}, "gap_eV": {"r²SCAN+rVV10": 1.69, "HSE06-D3(BJ)": 2.12}, "band_edges_from_the_vacuum_eV": {"r²SCAN+rVV10": {"highest_filled": -5.24, "lowest_empty": -3.56}, "HSE06-D3(BJ)": {"highest_filled": -5.49, "lowest_empty": -3.37}}, "dipole_e_Å": 0.04}, "the free molecule": {"bonded_neighbours_Å": {"S85": "H95 1.34, C84 1.82", "H93": "C84 1.09"}, "loewdin_charges_e": {"S85": -0.04, "H93": 0.21, "mean of all atoms": 0.04}, "homo_lumo_gap_eV": {"r²SCAN+rVV10": 5.37, "HSE06-D3(BJ)": 5.76}}, "the bound molecule": {"bonded_neighbours_Å": {"H73": "Si49 1.49", "H75": "Si51 1.49", "S85": "H95 1.34, C84 1.82", "H93": "C84 1.09"}, "loewdin_charges_e": {"H73": -0.07, "H75": -0.06, "S85": -0.03, "H93": 0.2, "mean of all atoms": 0.04}, "gap_eV": {"r²SCAN+rVV10": 1.68, "HSE06-D3(BJ)": 2.12}, "dipole_e_Å": 0.24}}, "vibrations": {"method": "r²SCAN+rVV10, harmonic, with imaginary wavenumbers written as negative", "moving_atoms": "C4H10S", "zero_point_energy_less_the_reactants_eV": 0.02, "wavenumbers_per_cm": [3095, 3087, 3081, 3043, 3032, 3020, 3015, 3000, 2990, 2672, 1499, 1491, 1484, 1471, 1460, 1399, 1374, 1326, 1322, 1302, 1248, 1229, 1131, 1103, 1065, 1026, 955, 903, 859, 764, 729, 707, 396, 336, 260, 257, 183, 148, 136, 104, 56, 44, 39, 31, 19]}, "positions_Å": "Si49 3.24 4.91 14.93; Si51 2.21 11.39 14.94; H73 2.87 5.24 16.34; H75 2.60 11.05 16.35; C81 -0.72 4.49 18.68; C82 0.69 5.01 18.92; C83 0.96 6.32 18.20; C84 2.32 6.91 18.52; S85 2.77 8.35 17.50; H86 -1.46 5.20 19.07; H87 -0.91 4.37 17.61; H88 -0.89 3.53 19.16; H89 1.42 4.26 18.59; H90 0.86 5.14 20.00; H91 0.87 6.17 17.12; H92 0.18 7.05 18.47; H93 3.11 6.18 18.32; H94 2.39 7.18 19.57; H95 1.70 9.09 17.80"}, "reactions": [{"sort": "scission of its S–H bond", "equation": "BuSH → SBu* + H*, by S–H scission, opening one of the face's Si–Si bonds", "reacting_bonds": {"where_the_path's_search_began": "with the molecule's H brought to a SiH bonded to three Si, and its S to a SiH bonded to three Si, across the bond between those", "bonds_to_form": ["H95–Si50", "S85–Si53"], "bonds_to_break": ["S85–H95", "Si50–Si53"]}, "outcome": "One saddle was found on the path.", "values": [{"quantity": "barrier, from the bound molecule to the highest saddle", "eV": {"r²SCAN+rVV10": 1.4, "HSE06-D3(BJ)": 1.37, "optB88-vdW": 1.34, "rev-vdW-DF2": 1.31, "ωB97M-V": 1.54}, "agreement": "The slab's 5 methods with dispersion span 0.23 eV, or 16% of r²SCAN+rVV10's value."}, {"quantity": "energy of the highest saddle, from the reactants apart", "eV": {"r²SCAN+rVV10": 1.03, "HSE06-D3(BJ)": 0.87, "optB88-vdW": 0.83, "rev-vdW-DF2": 0.92, "ωB97M-V": 1.06}, "agreement": "The slab's 5 methods with dispersion agree on the sign, and span 0.23 eV, or 22% of r²SCAN+rVV10's value."}, {"quantity": "reaction energy with all the products on the surface, from the reactants apart", "eV": {"r²SCAN+rVV10": -0.84, "HSE06-D3(BJ)": -0.91, "optB88-vdW": -1.01, "rev-vdW-DF2": -0.83, "ωB97M-V": -0.95}, "agreement": "The slab's 5 methods with dispersion agree on the sign, and span 0.18 eV, or 21% of r²SCAN+rVV10's value."}], "states": [{"state": "the path's start", "is": "a minimum", "energy_eV": -0.3, "lengths_Å": {"H95–Si50": 4.67, "S85–Si53": 4.02, "S85–H95": 1.34, "Si50–Si53": 2.41}, "bonded_neighbours_Å": {"Si50": "H74 1.49, Si41 2.36, Si42 2.36, Si53 2.41", "Si53": "H77 1.49, Si44 2.35, Si45 2.36, Si50 2.41", "S85": "H95 1.34, C84 1.83", "H95": "S85 1.34"}, "loewdin_charges_e": {"Si50": 0.16, "Si53": 0.16, "S85": -0.03, "H95": 0.14, "mean of all atoms": 0.04}, "gap_eV": {"r²SCAN+rVV10": 1.68, "HSE06-D3(BJ)": 2.12}, "dipole_e_Å": 0.1}, {"state": "the saddle", "is": "a saddle", "energy_eV": 1.03, "lengths_Å": {"H95–Si50": 2.61, "S85–Si53": 2.27, "S85–H95": 1.36, "Si50–Si53": 3.52}, "angles_deg": {"S85–H95–Si50": 116, "Si53–Si50–H95": 50, "H95–S85–Si53": 94, "Si50–Si53–S85": 69}, "imaginary_wavenumber_per_cm": 250, "bonded_neighbours_Å": {"Si50": "H74 1.51, Si42 2.35, Si41 2.35", "Si53": "H77 1.51, S85 2.27, Si44 2.33, Si45 2.34", "S85": "H95 1.36, C84 1.85, Si53 2.27", "H95": "S85 1.36"}, "loewdin_charges_e": {"Si50": -0.24, "Si53": 0.31, "S85": 0.31, "H95": 0.17, "mean of all atoms": 0.04}, "gap_eV": {"r²SCAN+rVV10": 1.43, "HSE06-D3(BJ)": 1.82}, "dipole_e_Å": 0.64}, {"state": "the path's end", "is": "a minimum", "energy_eV": -0.84, "lengths_Å": {"H95–Si50": 1.49, "S85–Si53": 2.15, "S85–H95": 2.54, "Si50–Si53": 4.17}, "bonded_neighbours_Å": {"Si50": "H95 1.49, H74 1.49, Si41 2.34, Si42 2.34", "Si53": "H77 1.50, S85 2.15, Si45 2.36, Si44 2.36", "S85": "C84 1.84, Si53 2.15", "H95": "Si50 1.49"}, "loewdin_charges_e": {"Si50": 0.27, "Si53": 0.36, "S85": -0.09, "H95": -0.06, "mean of all atoms": 0.04}, "gap_eV": {"r²SCAN+rVV10": 1.72, "HSE06-D3(BJ)": 2.16}, "dipole_e_Å": 0.19}], "vibrations_at_its_top": {"method": "r²SCAN+rVV10, harmonic, with imaginary wavenumbers written as negative", "moving_atoms": "C4H12SSi2", "zero_point_energy_less_the_reactants_eV": -0.02, "wavenumbers_per_cm": [3105, 3102, 3089, 3056, 3040, 3033, 3018, 3011, 3000, 2412, 2084, 2047, 1500, 1494, 1485, 1475, 1445, 1401, 1378, 1336, 1321, 1303, 1232, 1222, 1117, 1076, 1061, 1024, 917, 905, 832, 778, 732, 680, 676, 633, 610, 485, 444, 402, 375, 327, 309, 286, 257, 246, 234, 173, 154, 128, 122, 108, 72, 63, 38, 10, -270]}, "positions_Å": {"the saddle": "Si41 4.18 6.79 13.78; Si42 6.79 9.41 13.77; Si44 6.69 4.10 13.70; Si45 9.49 6.89 13.69; Si50 5.80 7.79 15.15; Si53 8.28 5.30 14.90; H74 4.96 8.63 16.10; H77 9.27 4.26 15.36; C81 11.39 2.75 19.50; C82 11.21 4.12 18.88; C83 9.77 4.36 18.42; C84 9.62 5.73 17.78; S85 7.93 5.92 17.06; H86 10.76 2.63 20.38; H87 11.14 1.96 18.79; H88 12.43 2.59 19.81; H89 11.88 4.23 18.01; H90 11.50 4.90 19.59; H91 9.49 3.58 17.71; H92 9.09 4.27 19.27; H93 10.34 5.88 16.98; H94 9.73 6.54 18.51; H95 7.78 7.24 16.75", "the path's end": "Si41 4.10 6.75 13.72; Si42 6.84 9.48 13.72; Si44 6.74 4.12 13.75; Si45 9.47 6.85 13.74; Si50 5.40 8.18 15.04; Si53 8.36 5.24 15.05; H74 4.49 9.09 15.80; H77 9.41 4.20 15.25; C81 9.76 1.21 19.09; C82 9.94 2.72 19.02; C83 8.87 3.40 18.16; C84 9.16 4.88 17.99; S85 7.86 5.80 17.07; H86 8.77 0.94 19.48; H87 9.85 0.76 18.10; H88 10.51 0.75 19.74; H89 10.93 2.95 18.62; H90 9.91 3.15 20.03; H91 8.83 2.91 17.18; H92 7.88 3.26 18.61; H93 10.12 5.04 17.50; H94 9.19 5.38 18.96; H95 6.18 7.40 16.04"}}, {"sort": "coupling of its S–H with the face's Si–H, which frees H₂", "equation": "Si–H* + BuSH → Si–SBu* + H₂", "reacting_bonds": {"where_the_path's_search_began": "at a SiH bonded to three Si, with that group's own hydrogen", "bonds_to_form": ["H80–H95", "S85–Si56"], "bonds_to_break": ["Si56–H80", "S85–H95"]}, "outcome": "One saddle was found on the path.", "values": [{"quantity": "barrier, from the bound molecule to the highest saddle", "eV": {"r²SCAN+rVV10": 1.63, "HSE06-D3(BJ)": 1.72, "optB88-vdW": 1.67, "rev-vdW-DF2": 1.57, "ωB97M-V": 2.01}, "agreement": "The slab's 5 methods with dispersion span 0.44 eV, or 27% of r²SCAN+rVV10's value."}, {"quantity": "energy of the highest saddle, from the reactants apart", "eV": {"r²SCAN+rVV10": 1.27, "HSE06-D3(BJ)": 1.22, "optB88-vdW": 1.16, "rev-vdW-DF2": 1.19, "ωB97M-V": 1.53}, "agreement": "The slab's 5 methods with dispersion agree on the sign, and span 0.37 eV, or 29% of r²SCAN+rVV10's value."}, {"quantity": "reaction energy with all the products on the surface, from the reactants apart", "eV": {"r²SCAN+rVV10": -0.74, "HSE06-D3(BJ)": -0.84, "optB88-vdW": -0.88, "rev-vdW-DF2": -0.76, "ωB97M-V": -0.78}, "agreement": "The slab's 5 methods with dispersion agree on the sign, and span 0.14 eV, or 19% of r²SCAN+rVV10's value."}, {"quantity": "reaction energy with the by-product in the gas, from the reactants apart", "eV": {"r²SCAN+rVV10": -0.75, "HSE06-D3(BJ)": -0.82, "optB88-vdW": -0.88, "rev-vdW-DF2": -0.78, "ωB97M-V": -0.75}, "agreement": "The slab's 5 methods with dispersion agree on the sign, and span 0.13 eV, or 17% of r²SCAN+rVV10's value."}], "states": [{"state": "the saddle", "is": "a saddle", "energy_eV": 1.27, "lengths_Å": {"H80–H95": 1.17, "S85–Si56": 2.45, "Si56–H80": 1.71, "S85–H95": 1.52}, "angles_deg": {"Si56–H80–H95": 88, "S85–H95–H80": 140, "H80–Si56–S85": 72, "H95–S85–Si56": 56}, "imaginary_wavenumber_per_cm": 1098, "bonded_neighbours_Å": {"Si56": "H80 1.71, Si48 2.34, Si47 2.37, Si51 2.52, S85 2.45", "H80": "Si56 1.71", "S85": "H95 1.52, C84 1.84, Si56 2.45", "H95": "S85 1.52"}, "loewdin_charges_e": {"Si56": 0.27, "H80": -0.17, "S85": 0.03, "H95": 0.16, "mean of all atoms": 0.04}, "gap_eV": {"r²SCAN+rVV10": 1.65, "HSE06-D3(BJ)": 2.08}, "dipole_e_Å": 0.38}, {"state": "the path's end", "is": "a minimum", "energy_eV": -0.74, "lengths_Å": {"H80–H95": 0.75, "S85–Si56": 2.15, "Si56–H80": 4.01, "S85–H95": 2.86}, "bonded_neighbours_Å": {"Si56": "S85 2.15, Si48 2.36, Si47 2.37, Si51 2.42", "H80": "H95 0.75", "S85": "C84 1.84, Si56 2.15", "H95": "H80 0.75"}, "loewdin_charges_e": {"Si56": 0.24, "H80": 0.02, "S85": -0.08, "H95": 0.03, "mean of all atoms": 0.04}, "gap_eV": {"r²SCAN+rVV10": 1.68, "HSE06-D3(BJ)": 2.11}, "dipole_e_Å": 0.2}, {"state": "the surface after the step", "is": "a minimum", "lengths_Å": {"S85–Si56": 2.14}, "bonded_neighbours_Å": {"Si56": "S85 2.14, Si48 2.35, Si47 2.36, Si51 2.42", "S85": "C84 1.84, Si56 2.14"}, "loewdin_charges_e": {"Si56": 0.24, "S85": -0.08, "mean of all atoms": 0.04}, "gap_eV": {"r²SCAN+rVV10": 1.68, "HSE06-D3(BJ)": 2.11}, "band_edges_from_the_vacuum_eV": {"r²SCAN+rVV10": {"highest_filled": -5.0, "lowest_empty": -3.32}, "HSE06-D3(BJ)": {"highest_filled": -5.26, "lowest_empty": -3.15}}, "dipole_e_Å": 0.2}]}], "rates": {"about": "Rates are by transition-state theory, from each named method's energies on r²SCAN+rVV10's structures, with a value for each temperature. The spread is the range of the methods' logarithms. rev-vdW-DF2 and optB88-vdW are close kin, so their agreement shows little. Gases are ideal, with their translation, rigid rotation, symmetry number and spin. Calculated vibrations are r²SCAN+rVV10's harmonic ones, of the whole molecule and of the surface's light atoms that it engages. A small imaginary one counts as real, and any under 50 cm⁻¹ is raised to that. Estimated vibrations come from a rule of ours, which turns a gas's rigid motions into soft vibrations and is fitted to calculated ones, so their prefactors are only typical ones. On 919 calculated states, most of them outside that fit, it misses the free energy's thermal part by 12% on average (about 13-fold in a rate at 280 °C), and by far more with bulky ligands, so it's shifted to match a like calculated state where there is one. Every site is taken to cover 0.2 nm², to match the calculated one, to ignore its neighbours and to trap each molecule that strikes it while it's empty. Desorption follows from that by detailed balance. “At once” marks a constant over kT/h, about 10¹³ s⁻¹, where this theory fails and no spread is given. A reaction's rate is how fast an unreacted site is converted for good, if that were its only reaction. A product can fall back until its by-product leaves, or until a further step uses it up, which is assumed to take a second. Only the time that a site spends unreacted is counted, so a rate can exceed that step's. The rate includes the wait for a molecule, so it can't exceed the collisions, and methods that all reach that limit may still differ on the barrier. Tunnelling, other conformers and a weakly bound molecule's free gliding are left out, so the spread isn't the whole error. These are single steps on an ideal face, and not rates of growth.", "celsius": [150, 250, 350, 450], "gas_pressure_Pa": 10, "log10_collisions_with_a_site_per_second": [4.4, 4.4, 4.3, 4.3], "the_whole_molecule": {"vibrations": "calculated", "entropy_of_adsorption_J_per_mol_K_at_250_C_and_1_bar": -162, "desorption": {"log10_rate_constant_per_second": {"r²SCAN+rVV10": ["at once", "at once", "at once", "at once"], "rev-vdW-DF2": ["at once", "at once", "at once", "at once"], "optB88-vdW": [11.8, 12.7, "at once", "at once"], "HSE06-D3(BJ)": [12.0, 12.9, "at once", "at once"], "ωB97M-V": [12.3, "at once", "at once", "at once"]}}, "log10_share_of_sites_taken_if_it_did_not_react": {"r²SCAN+rVV10": [-9.1, -9.8, -10.2, -10.5], "rev-vdW-DF2": [-8.9, -9.6, -10.0, -10.3], "optB88-vdW": [-7.3, -8.3, -9.0, -9.4], "HSE06-D3(BJ)": [-7.6, -8.5, -9.1, -9.6], "ωB97M-V": [-7.8, -8.7, -9.3, -9.7], "spread": [1.8, 1.5, 1.2, 1.1]}}, "reactions": [{"equation": "BuSH → SBu* + H*, by S–H scission, opening one of the face's Si–Si bonds", "vibrations": "calculated", "over_its_transition_state_from_the_bound_molecule": {"log10_prefactor_per_second_at_250_C": 12.3, "arrhenius_activation_energy_eV_at_250_C": {"r²SCAN+rVV10": 1.37, "rev-vdW-DF2": 1.28, "optB88-vdW": 1.31, "HSE06-D3(BJ)": 1.34, "ωB97M-V": 1.51}, "log10_rate_constant_per_second": {"r²SCAN+rVV10": [-4.0, -0.9, 1.2, 2.7], "rev-vdW-DF2": [-2.9, 0.0, 1.9, 3.4], "optB88-vdW": [-3.4, -0.4, 1.6, 3.1], "HSE06-D3(BJ)": [-3.7, -0.6, 1.4, 2.9], "ωB97M-V": [-5.7, -2.3, 0.1, 1.8], "spread": [2.8, 2.3, 1.8, 1.6]}}, "log10_reverse_rate_constant_per_second": {"r²SCAN+rVV10": [-9.1, -4.9, -2.0, 0.1], "rev-vdW-DF2": [-7.6, -3.7, -1.0, 1.0], "optB88-vdW": [-8.7, -4.6, -1.7, 0.3], "HSE06-D3(BJ)": [-8.1, -4.0, -1.3, 0.7], "ωB97M-V": [-10.8, -6.2, -3.1, -0.9], "spread": [3.2, 2.5, 2.1, 1.9]}, "log10_chance_that_a_colliding_molecule_reacts_before_it_leaves": {"r²SCAN+rVV10": [-17.6, -15.1, -13.4, -12.4], "rev-vdW-DF2": [-16.3, -14.0, -12.5, -12.3], "optB88-vdW": [-15.1, -13.1, -11.7, -11.1], "HSE06-D3(BJ)": [-15.7, -13.5, -12.1, -11.7], "ωB97M-V": [-17.9, -15.4, -13.6, -12.3], "spread": [2.8, 2.3, 1.9, 1.3]}, "log10_rate_per_site_per_second_if_it_were_the_only_reaction": {"r²SCAN+rVV10": [-13.2, -10.7, -9.0, -8.1], "rev-vdW-DF2": [-11.8, -9.6, -8.2, -8.0], "optB88-vdW": [-10.7, -8.7, -7.3, -6.8], "HSE06-D3(BJ)": [-11.2, -9.2, -7.7, -7.4], "ωB97M-V": [-13.5, -11.0, -9.2, -8.0], "spread": [2.8, 2.3, 1.9, 1.3]}}, {"equation": "Si–H* + BuSH → Si–SBu* + H₂", "vibrations": "calculated and estimated", "over_its_transition_state_from_the_bound_molecule": {"log10_prefactor_per_second_at_250_C": 12.0, "log10_rate_constant_per_second": {"r²SCAN+rVV10": [-6.2, -2.8, -0.4, 1.3], "rev-vdW-DF2": [-5.6, -2.2, 0.1, 1.7], "optB88-vdW": [-6.7, -3.2, -0.7, 1.0], "HSE06-D3(BJ)": [-7.3, -3.6, -1.1, 0.7], "ωB97M-V": [-10.7, -6.4, -3.4, -1.3], "spread": [5.1, 4.2, 3.5, 3.0]}}, "log10_rate_per_site_per_second_if_it_were_the_only_reaction": {"r²SCAN+rVV10": [-15.4, -12.5, -10.6, -9.2], "rev-vdW-DF2": [-14.5, -11.8, -10.0, -8.6], "optB88-vdW": [-14.1, -11.5, -9.7, -8.4], "HSE06-D3(BJ)": [-14.9, -12.1, -10.3, -8.9], "ωB97M-V": [-18.6, -15.1, -12.8, -11.0], "spread": [4.5, 3.6, 3.1, 2.6]}}]}, "run_times": ["placing of the adsorbate's starts, by geometry alone: 3 s on 4 vCPUs (Intel Xeon).", "relaxations with a learned potential, and not DFT, 2 runs (95 atoms): 1 to 45 s each on one shared H100.", "anneals by molecular dynamics, and relaxations with a learned potential, and not DFT, 3 runs (93 to 95 atoms): 32 to 56 s each on one shared H100.", "search for poses with the learned potential PET-MAD-S 1.6.0 and D3 (95 atoms): 1,363 s on 16 vCPUs (AMD EPYC).", "r²SCAN+rVV10 relaxation, with the learned potential PET-MAD choosing the steps, 12 runs (80 to 95 atoms): 36 to 78 s each on 16 vCPUs (AMD EPYC, Intel Xeon).", "r²SCAN+rVV10 single point, with a search for lower electronic states, 12 runs (80 to 95 atoms): 51 to 105 s each on 16 vCPUs (AMD EPYC, Intel Xeon).", "r²SCAN+rVV10 relaxation of a molecule in the DFT code, with the learned potential PET-MAD choosing the steps, 2 runs (2 to 15 atoms): 22 to 24 s each on 8 vCPUs (AMD EPYC).", "r²SCAN+rVV10 single point of a molecule in the DFT code, with a search for lower electronic states, 2 runs (2 to 15 atoms): 19 to 36 s each on 8 vCPUs (AMD EPYC).", "search for the step's paths with the learned potential PET-MAD and D3(BJ), 2 runs (95 atoms): 2,501 to 2,519 s each on 16 vCPUs (AMD EPYC).", "first guesses at the step's saddles with the learned potential PET-MAD and D3(BJ), 2 runs (95 atoms): 289 to 388 s each on 16 vCPUs (AMD EPYC).", "searches for saddles and their ends with a learned potential, and not DFT, 6 runs (95 atoms): 36 to 270 s each on one shared H100.", "turning groups about their bonds, with no energies, 2 runs: 2 s each on 4 vCPUs (AMD EPYC).", "checks of the proposed structures with the learned potential PET-MAD and D3(BJ), 2 runs (95 atoms): 61 to 93 s each on 8 vCPUs (AMD EPYC).", "r²SCAN+rVV10 search for saddles and their ends in the DFT code, with the learned potential PET-MAD choosing the steps, 2 runs (95 atoms): 1,171 to 1,443 s each on 16 vCPUs (AMD EPYC).", "rev-vdW-DF2 single point of a molecule in the DFT code, with a search for lower electronic states, 2 runs (2 to 15 atoms): 15 to 18 s each on 8 vCPUs (AMD EPYC, Intel Xeon).", "optB88-vdW single point of a molecule in the DFT code, with a search for lower electronic states, 2 runs (2 to 15 atoms): 18 to 19 s each on 8 vCPUs (AMD EPYC, Intel Xeon).", "HSE06-D3(BJ) single point of a molecule in the DFT code, with a search for lower electronic states, 2 runs (2 to 15 atoms): 17 to 35 s each on 8 vCPUs (AMD EPYC, Intel Xeon).", "ωB97M-V single point of a molecule in the DFT code, with a search for lower electronic states, 2 runs (2 to 15 atoms): 51 to 89 s each on 8 vCPUs (AMD EPYC, Intel Xeon).", "rev-vdW-DF2 single point, with a search for lower electronic states, 2 runs (80 to 95 atoms): 32 to 67 s each on 16 vCPUs (AMD EPYC, Intel Xeon).", "optB88-vdW single point, with a search for lower electronic states, 2 runs (80 to 95 atoms): 35 to 75 s each on 16 vCPUs (AMD EPYC).", "HSE06-D3(BJ) single point, with a search for lower electronic states, 2 runs (80 to 95 atoms): 20 to 23 s each on one H200.", "ωB97M-V single point, with a search for lower electronic states (80 atoms): 55 s on one H100.", "rev-vdW-DF2 single points on 3 structures in the DFT code, with a search for lower electronic states (95 atoms): 173 s on 16 vCPUs (AMD EPYC).", "optB88-vdW single points on 3 structures in the DFT code, with a search for lower electronic states (95 atoms): 163 s on 16 vCPUs (AMD EPYC).", "HSE06-D3(BJ) single points on 3 structures in the DFT code, with a search for lower electronic states (95 atoms): 58 s on one H200.", "ωB97M-V single points on 3 structures in the DFT code, with a search for lower electronic states (95 atoms): 124 s on one H200.", "rev-vdW-DF2 single points on 4 structures in the DFT code, with a search for lower electronic states (95 atoms): 262 s on 16 vCPUs (AMD EPYC).", "optB88-vdW single points on 4 structures in the DFT code, with a search for lower electronic states (95 atoms): 178 s on 16 vCPUs (AMD EPYC).", "HSE06-D3(BJ) single points on 4 structures in the DFT code, with a search for lower electronic states (95 atoms): 77 s on one H200.", "ωB97M-V single points on 4 structures in the DFT code, with a search for lower electronic states (95 atoms): 185 s on one H200.", "r²SCAN+rVV10 force constants by finite differences in the DFT code, 10 runs (80 to 95 atoms): 118 to 962 s each on 16 vCPUs (AMD EPYC, Intel Xeon).", "r²SCAN+rVV10 force constants by finite differences in the DFT code (15 atoms): 335 s on 8 vCPUs (AMD EPYC).", "ωB97M-V single point, with a search for lower electronic states (95 atoms): 50 s on one H200."]}